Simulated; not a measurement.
{"formula": "RbAcVS4", "space_group": "P2_1/m", "property": "effective masses", "method": {"name": "r²SCAN+rVV10 without spin–orbit coupling or phonons, as the bare bands' conductivity masses, averaged over each edge's carriers at 300 K", "program": "The DFT code and BoltzTraP2 26.3.1"}, "notes": ["A carrier's mass is the harmonic mean over directions.", "The distance to the next band is the least at one k-point, among the states within 0.1 eV of the edge.", "The masses are averaged over magnetic domains.", "The moments are held in their order, which a real crystal may have lost at 300 K. Another order, even of nearly the same energy, can halve or double a heavy mass.", "The remaining notes are on the crystal's structure and ground state.", "r²SCAN+rVV10 can choose the wrong magnetic order, or give one to a crystal that really has none."], "caution": "Some of these results are doubtful; see the notes after them.", "structure": {"cell": {"a": 6.892, "b": 6.702, "c": 8.973, "beta": 107.87}, "sites": [["Rb", "2e", 0.2278, 0.25, 0.4356], ["Ac", "2e", 0.2668, 0.25, 0.9481], ["V", "2e", 0.7165, 0.25, 0.8146], ["S", "2e", 0.8902, 0.25, 0.0654], ["S", "2e", 0.8995, 0.25, 0.6554], ["S", "4f", 0.5009, 0.0016, 0.2241]], "relaxed_in": "r²SCAN+rVV10", "starting_structure": "a calculated one from the Alexandria database"}, "values": {"electron_mass_mₑ": 18, "electron_masses_by_direction_mₑ": {"at 6° from [101]": 12, "at 10° from [10−1]": 18, "along b": 30}, "electron_density_of_states_mass_mₑ": 9.1, "effective_density_of_conduction_states_at_300_K_per_cm3": 6.9e+20, "distance_to_the_next_conduction_band_of_its_spin_eV": 0.0, "hole_mass_mₑ": 5.2, "hole_masses_by_direction_mₑ": {"at 6° from a": 2.1, "along b": 18, "at 6° from the normal to the ab plane": 22}, "hole_density_of_states_mass_mₑ": 5.3, "effective_density_of_valence_states_at_300_K_per_cm3": 3e+20, "distance_to_the_next_valence_band_of_its_spin_eV": 0.03}, "ground_state": {"method": "r²SCAN+rVV10", "program": "dft", "energy_above_hull_meV_per_atom": 53, "magnetic_order": "antiferromagnetic"}, "notes_on_the_results": {"notes": ["The gap of these bands, 0.28 eV, is well under HSE06's, 1.89, but HSE06 can overstate the gaps of such compounds, so either may be the nearer.", "The real crystal may be a metal, without these band edges.", "The magnetic cell is twice as large as the crystal's primitive cell. That folds the bands, so the next band can be the same one, brought from another wavevector.", "The remaining notes are on the crystal's structure and ground state.", "The ground state's band edges weren't searched for again with spin–orbit coupling, so its gap with that may be too wide.", "Calculated moments can open a gap as narrow as this crystal's in one that is really a metal, as r²SCAN's do in TaSe₂, though a real gap may also be wider."], "on_the_method": {"known_error": "We have no test on magnets or on bands as narrow as its electrons' and holes', whose masses depend strongly on the functional, and whose real carriers often hop as small polarons."}}, "run_times": {"this_property": ["r²SCAN+rVV10 single point with band energies, 5 runs (28 atoms, 60 k-points, spin-polarised): from 3.0 min (bands at 42 k-points) to 13 min (bands at 320 k-points) on 16 vCPUs (Intel Xeon), summing to 38 min.", "BoltzTraP2, band interpolation and Boltzmann transport (28 atoms, 12 bands, 381 irreducible k-points): 4 s on 4 vCPUs (AMD EPYC).", "Together these used 10 vCPU-hours."]}}